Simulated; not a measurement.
{"formula": "Ag2S", "space_group": "P2_12_12_1", "property": "Seebeck coefficient against doping and temperature", "of": {"carriers": "electrons"}, "method": {"name": "Boltzmann equation at a constant relaxation time, on HSE06's bands with spin–orbit coupling, as our own script fitted them to its levels and r²SCAN's", "program": "The DFT code and BoltzTraP2 26.3.1", "known_error": "In our tests on five undoped semimetals at 300 K, it had the wrong sign in two, and missed the measured coefficients by 8 to 79 μV/K, while it gave another, Fe₂VAl, a false gap of about 1 eV. In later tests with the DFT code on ScAs and WSi₂, whose bands overlap by over 1 eV, it had the right signs, and missed their small coefficients by up to 7 μV/K. In our tests on 16 doped crystals with gaps under 1 eV in r²SCAN, it missed 66 measured coefficients by 20 μV/K in the median, and nine in ten by under 70."}, "notes": ["BoltzTraP2 interpolated the bands from 181 k-points that symmetry leaves distinct, and misses further points near the edges by about 2 meV.", "The undoped values hang on the gap, and the coefficient above all on the assumption that electrons and holes have the same relaxation time.", "Each mass is that of one parabolic band with as many electrons and the same conductivity or Seebeck coefficient. Those are of the electrons alone, and count the undoped crystal's own among them.", "The values without an axis are for grains of all orientations side by side.", "While one sign of carrier conducts, the coefficient depends on how the relaxation time changes with energy, and not on its length. The second set of values has scattering in proportion to the density of states, which in doped crystals missed measurements by more, nearly always falling short, and sometimes had the wrong sign.", "Doping only moves the Fermi level in the static crystal's bands, which is crude at 10²¹ per cm³. Phonon drag and polarons are left out, and whether the crystal can be so doped or so heated isn't calculated.", "The remaining notes are on the crystal's structure and ground state.", "A real form can lie above another if it is made at high pressure or temperature. DFT can also misrank two forms, as r²SCAN puts rutile above anatase, and hcp Co above bcc.", "r²SCAN puts Cu's and Ag's filled d levels too high, so such a compound's gap is typically 0.6 to 1.1 eV too narrow, and can close."], "caution": "Some of these results are doubtful; see the notes after them.", "values": {"net_doping_per_cm3": [1e+18, 1e+19, 1e+20, 1e+21], "seebeck_coefficient_microvolt_per_K": {"300 K": [-199, -125, -26, null], "600 K": [-107, -133, -52, null], "900 K": [-84, -101, -76, null]}, "seebeck_coefficient_with_scattering_by_density_of_states_microvolt_per_K": {"300 K": [-238, -106, -9, null], "600 K": [-169, -134, -21, null], "900 K": [-133, -120, -36, null]}, "seebeck_coefficient_by_axis_microvolt_per_K": {"a": {"300 K": [-112, -142, -29, null], "600 K": [-34, -115, -58, null], "900 K": [-36, -70, -84, null]}, "b": {"300 K": [-236, -129, -26, null], "600 K": [-148, -149, -52, null], "900 K": [-118, -125, -77, null]}, "c": {"300 K": [-214, -112, -23, null], "600 K": [-123, -131, -47, null], "900 K": [-91, -102, -69, null]}}, "conductivity_over_relaxation_time_1e18_per_ohm_m_s": {"300 K": [0.25, 1.5, 12, null], "600 K": [1.4, 2.0, 12, null], "900 K": [3.2, 3.6, 12, null]}, "conductivity_over_relaxation_time_by_axis_1e18_per_ohm_m_s": {"a": {"300 K": [0.16, 0.92, 11, null], "600 K": [1.1, 1.5, 11, null], "900 K": [2.8, 3.1, 11, null]}, "b": {"300 K": [0.25, 1.6, 14, null], "600 K": [1.4, 2.2, 13, null], "900 K": [3.3, 3.8, 13, null]}, "c": {"300 K": [0.33, 1.9, 12, null], "600 K": [1.6, 2.3, 12, null], "900 K": [3.4, 3.9, 12, null]}}, "undoped_seebeck_coefficient_microvolt_per_K": {"300 K": -152, "600 K": -101, "900 K": -81}, "undoped_seebeck_coefficient_with_scattering_by_density_of_states_microvolt_per_K": {"300 K": -262, "600 K": -173, "900 K": -135}, "undoped_seebeck_coefficient_by_axis_microvolt_per_K": {"a": {"300 K": 6, "600 K": -21, "900 K": -31}, "b": {"300 K": -218, "600 K": -146, "900 K": -117}, "c": {"300 K": -196, "600 K": -120, "900 K": -90}}, "undoped_conductivity_over_relaxation_time_1e18_per_ohm_m_s": {"300 K": 0.18, "600 K": 1.3, "900 K": 3.1}, "undoped_conductivity_over_relaxation_time_by_axis_1e18_per_ohm_m_s": {"a": {"300 K": 0.14, "600 K": 1.1, "900 K": 2.8}, "b": {"300 K": 0.17, "600 K": 1.3, "900 K": 3.2}, "c": {"300 K": 0.23, "600 K": 1.5, "900 K": 3.4}}, "undoped_carriers_of_each_sign_per_cm3": {"300 K": 1.1e+18, "600 K": 7.6e+18, "900 K": 1.9e+19}, "fermi_level_above_the_conduction_band_bottom_eV": {"300 K": [-0.01, 0.06, 0.36, null], "600 K": [0.02, 0.06, 0.35, null], "900 K": [0.06, 0.09, 0.34, null]}, "conductivity_mass_in_electron_masses": {"300 K": [0.21, 0.19, 0.23, null], "600 K": [0.2, 0.2, 0.23, null], "900 K": [0.21, 0.21, 0.24, null]}, "seebeck_mass_in_electron_masses": {"300 K": [0.24, 0.22, 0.19, null], "600 K": [0.21, 0.2, 0.19, null], "900 K": [0.19, 0.19, 0.19, null]}, "highest_power_factor_over_relaxation_time_1e10_W_per_m_K2_s": {"300 K": 2.3, "600 K": 4.6, "900 K": 7.2}, "doping_at_that_power_factor_per_cm3": {"300 K": 8e+18, "600 K": 3e+19, "900 K": 6e+19}, "seebeck_coefficient_at_that_power_factor_microvolt_per_K": {"300 K": -141, "600 K": -111, "900 K": -94}, "with_a_coefficient_of_at_least_100_microvolt_per_K": {"highest_power_factor_over_relaxation_time_1e10_W_per_m_K2_s": {"900 K": 7.1}, "doping_at_that_power_factor_per_cm3": {"900 K": 5e+19}, "seebeck_coefficient_at_that_power_factor_microvolt_per_K": {"900 K": -100}}, "gap_of_these_bands_eV": 0.11}, "structure": {"cell": {"a": 4.327, "b": 6.922, "c": 7.329}, "sites": [["Ag", "4a", 0.0104, 0.2264, 0.3576], ["Ag", "4a", 0.1538, 0.6115, 0.5451], ["S", "4a", 0.122, 0.9961, 0.6562]], "relaxed_in": "r²SCAN", "starting_structure": "a calculated one from the Materials Project"}, "ground_state": {"method": "r²SCAN", "program": "dft", "energy_above_hull_meV_per_atom": 21, "magnetic_order": "none"}, "notes_on_the_results": {"notes": ["The bands are r²SCAN's, corrected by a fit to HSE06's own levels at 51 k-points. Near the edges the fit misses a point that is left out of it by about 16 meV, on average.", "The bands have a gap of 0.11 eV, against an overlap of 0.03 eV in r²SCAN with spin–orbit coupling. A narrow gap or an overlap can change much with the method, and these results with it. HSE06 was made self-consistent on a thin k-mesh, which can widen a narrow gap by about 0.05 eV.", "Within 0.3 eV of their bottom, the conduction bands have minima at Γ (one valley). Near the valence band's top the fit misses one of HSE06's own levels by 48 meV.", "If the real crystal has a gap, even HSE06 may leave it too narrow or closed, since the structure was relaxed without one, which can move the bonds that set it.", "The undoped crystal's own electrons and holes change the coefficient by 10 μV/K or more up to 10¹⁸ per cm³ at 300 K, up to 10¹⁹ at 600 K and up to 10¹⁹ at 900 K, and the second set's often at heavier doping and lower temperature too. Those values hang on the gap, and on giving electrons and holes the same relaxation time.", "A null Seebeck coefficient at one doping is where the Fermi level would lie over 0.5 eV beyond the gap, which wasn't calculated.", "The highest power factor is sought among the dopings of 10¹⁷ to 10²¹ per cm³ that give the coefficient the carriers' own sign, and leave the Fermi level within 0.5 eV of the gap. At 900 K its coefficient is under 100 μV/K in size, so the carriers' own conduction of heat would leave a poor thermoelectric.", "The remaining notes are on the crystal's structure and ground state.", "The crystal lies 21 meV per atom above another structure of this formula, one from the Materials Project in space group Cmcm."]}, "run_times": {"this_property": ["r²SCAN+SOC single point with band energies, 7 runs (12 atoms, 224 k-points): from 25 s (bands at 15 k-points) to 50 s (bands at 43 k-points) on 16 vCPUs (AMD EPYC), summing to 4.4 min.", "Gaussian-process model of a hybrid's correction to the bands, 4 runs: 1 to 4 s each on 4 vCPUs (Intel Xeon), summing to 9 s.", "HSE06+SOC single point with band energies, 4 runs (12 atoms, 16 k-points, light settings): from 2.4 min to 3.5 min (both of those: bands at 12 k-points) on 16 vCPUs (AMD EPYC), summing to 11 min.", "BoltzTraP2, band interpolation and Boltzmann transport (12 atoms, 12 bands, 181 irreducible k-points): 12 s on 4 vCPUs (Intel Xeon).", "BoltzTraP2, band interpolation and search for valleys (12 atoms, 12 bands, 181 irreducible k-points): 9 s on 4 vCPUs (Intel Xeon).", "Together these used 4.2 vCPU-hours."]}}